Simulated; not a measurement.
{"film": "Ru", "face": "Ru(0001)", "precursor": "Ru(CH2CHCHCH2)(CO)3", "co_reactants": ["N2H4"], "about": "A calculated cycle of thermal atomic layer deposition (ALD), in growth on one face of the film itself, so it says nothing of nucleation on another material. Its values are calculated, and use a measurement only where they say so. The precursor and the process may never have been tried, and volatility wasn't calculated. * marks an adsorbed species, (g) a gas and (s) a solid. Formulas show which atoms are joined, and no multiple bonds.", "caveat": "In rev-vdW-DF2's tests of this slab with Cl, CO and an adatom, a finer k-mesh than the energies' moved an energy of adsorption by up to 0.01 eV (0.5%), a wider cell (where the site was the same) by 0.01 eV (0.6%), and more held layers by 0.07 eV (3.3%), where the percentages are of those energies' mean size.", "series": ["Thermal ALD on Ru(0001) with N2H4, in which the metal's precursor changes", "Thermal ALD on Ru(0001) from Ru(CH2CHCHCH2)(CO)3, in which the co-reactant changes", "Thermal ALD from Ru(CH2CHCHCH2)(CO)3 and N2H4, in which the film or its face changes"], "conditions": "Ru(CH2CHCHCH2)(CO)3 at 10 Pa for 2 s, then N2H4 at 100 Pa for 10 s, each followed by 5 s in vacuum.", "method": {"slab": "The slab was cut from the crystal at rev-vdW-DF2's lattice (a = 2.711, c = 4.276 Å), and is 6.4 Å thick, with its lowest 50% of atoms held.", "dft": "Plane-wave PAW DFT in our DFT code. Each adsorbed fragment and each step was calculated alone on a slab about 11 to 14 Å wide. Learned potentials proposed poses and paths, and rev-vdW-DF2 gave the structures and the adsorbates' harmonic vibrations. r²SCAN+rVV10, optB88-vdW and RPBE are single points on those. optB88-vdW is close kin to rev-vdW-DF2, so their agreement shows little. RPBE has no dispersion, and can leave a molecule unbound on those structures, which acts as a false barrier to its landing, so its kinetics means little for bulky precursors.", "network": "The steps were listed by rule: the loss of each ligand, the scissions of small fragments, chosen transfers of H and of ligands, and the ways to volatile products. A step outside that list may be faster. A metal complex or silane that any of our cycles doses is taken only in the pose in which it lands, even where a step makes it on the face. Some have a form that is lower by 0.2 to about 2 eV, so such a step can be far too slow. A larger ligand breaks down only by the one or two routes that a rough search with the learned potential PET-MAD found easiest, and takes H in one order. That choice matters: for one Ru precursor, adding other cycles' carbon fragments cut the growth 7 to 600 times, and the precursor's own deposition thousands of times.", "rates": "Harmonic transition-state theory, on the adsorbates' own modes less a saddle's lowest, with those under 50 cm⁻¹ raised to that, and ideal gases with their full entropy. There's no tunnelling, and equivalent paths count once. Diffusion and a molecule's landing in its adsorbed state are assumed to have no barrier. An atom joins or leaves a solid, with no barrier, as a bare adatom. On a flat face a lone one usually lies well above the solid, so the last ligand may leave more easily at a real step or island. A metal atom can also do so with one of the face's O, as at a kink, and in a further run with one halogen. Either can give etching, which may or may not be real. Where DFT's layers of a compound film's own elements, or of Al or Zn, gather into islands, atoms also pass straight between those and the solids, which can speed etching as well as growth, though a step's values are a lone adatom's. Other atoms first have to leave theirs.", "simulation": "Our own mean-field rate equations, with 15 sites a nm² and nothing fitted to measurements, ran from the clean face for up to 100 cycles. Residues can go on building up for thousands, so even a growth that isn't marked as still changing may later fall, or stop. By-products never return, one with a metal, Si or B but no C or H leaves no faster than its vapour pressure in that functional allows (where it isn't also a reactant, and the calculated solids and 100 Pa of O2 can make it up; RPBE's is often many powers of ten above the others', and can give false etching), and the face keeps its structure. In a cycle, residues stay on top and block the face, and a solid that their chemical potentials favour is only noted. The precursor was also run by itself, on the steps that all its cycles on this face share, and once more with its metal's carbides, nitrides, oxides and phosphides free to grow and one atomic layer of the film within reach. Any carbon of its own can also become graphite, with no barrier, in a third such run, and in no other. In those three its own O, and its N except on a nitride, are crowded as its other fragments are. No other solid has a surface of its own, so the model can miss the growth of an oxide that ends a real window. The cycles ended sooner only where they repeated exactly, or were very slow to integrate. Any others are marked as still changing if their deposit varied by over 5% plus 0.005 atoms a nm² in the last 30, unless they swing. A swing's mean can depend on the time steps. Bare foreign adatoms that are under 1e-20 a site name no solid, unless the face also holds islands of them, or bare carbon chains.", "crowding": "A fragment's binding weakens as in DFT's layers of it, or of one with the same two or more atoms other than H, and steeply beyond the densest, which a small cell can make too sharp for a large ligand. Any other, and NH3, is raised by the layer's spreading pressure times its van der Waals footprint, and if it's volatile by at most its binding. Any attraction in DFT's layers is left out, unless single atoms gather into islands. A gas with a calculated vapour pressure counts as volatile above 1e-4 Pa, a sharp switch that can itself start or stop the growth. Only this cycle's own layers lend their curves, so another cycle on this face may crowd the same fragment differently. A molecule that may lie on top of the layer takes almost no room, so one that evaporates slowly can pile up past a layer. A metal complex's saddle is raised as its reactants are, and any other by the mean of its two sides. There are no hydrogen bonds between unlike species, so NH3 and H2O are hindered too much. In 5678 of our rev-vdW-DF2 calculations of a fragment or a saddle in a layer of another, made after this rule was chosen, the mean rise was 0.52 eV, and 0.80 eV by this rule, whose mean error was 0.50 eV (77% of the rises' mean size). 40% of those layers were of O, CO, Cl or F, and 75% on pure metals. A full layer can jam, since a step's products need their whole size in it, which can give a false lack of growth. Growth can be very sensitive to those sizes: making one residue 7% smaller cut one cycle's a hundredfold, and giving fragments that differ only in H their own sizes, in place of one, moved some onsets by over 200 K, in several functionals alike. The model also assumes that H crowds only H, that bare metal atoms crowd only each other, that a co-reactant's own O, N, halogen, Si, B, Al or Zn species crowd only each other (but for O beside a halide or oxide precursor), and that all the rest crowd each other. In DFT's layers those groups do crowd each other. The assumption stands in for a real layer's defects and for reactions on top of it, so the groups' amounts can add up to more than a real face holds. One further run has a single group. Where a layer was calculated in two cells, and its lone fragment binds more strongly in the wider one than in the narrower, that gain is left out, as is any smaller repulsion."}, "checks_against_measurements": ["This model missed our pass mark against published processes (70% of each outcome right, and temperatures within 50 K, better than guessing their median and 75% in order). So did an earlier version, whose cases guided its changes. It ran at its own doses, on flat faces, and is fitted to no case, but wasn't built blind to any. Growth counted, self-limited or not, at any temperature that the paper tried, unless one foreign solid stayed favoured. The figures are rev-vdW-DF2's. Its new cases are too few for a pass. Of 6 processes that grew the metal, it grew it in 3, but all of those are just old cases with one more dose. In 6 that grew an oxide or a nitride, it grew no metal, but nothing else either. For 7 precursors, its temperatures of decomposition were a mean 219 K from the published ones (42% of the absolute temperature; +162 K with its sign), or 120 K (23%; +40 K) if their carbon can become graphite, against 85 K for guessing their median. Many of the published ones are only upper bounds, and one is disputed. On the old cases, which are no test of the changes, it grew the metal in 19 of the 24 that did (RPBE in 4, and rev-vdW-DF2 in 2 if every adsorbate crowds every other), and wrongly in 3 of the 11 that didn't. It was off by 78 K (16%; +58 K) in 18 lowest reported temperatures of growth, against 47 K for guessing, and by 267 K (50%; +255 K) in 8 of decomposition, or 126 K (24%; +37 K) with graphite, against 86 K. Temperatures outside 50 to 650 °C count as those ends, and without graphite 9 of the 15 precursors didn't decompose below 650 °C. Most of the processes that grew the metal burn the ligands of Ru, Rh or Ir, and none confirms the model's growth from a chloride, or of a silicide or an aluminide.", "Against the tabulated enthalpies of 26 whole reactions of 12 precursors (halides, carbonyls and RuO₄), for each molecule of precursor, the mean absolute error was 1.57 eV (47% of the mean size) in rev-vdW-DF2, 1.59 (47%) in r²SCAN+rVV10, 1.94 (57%) in optB88-vdW and 1.76 (52%) in RPBE. Every one was too far uphill in every method, so the methods' spread doesn't show this error. VASP repeated three of them in all but RPBE, and was a further 0.05 to 0.36 eV uphill (2% to 13% of the error). In rev-vdW-DF2, 93 differences between them of over 0.3 eV (5.1 on average) were 15% off, and 95% had the right sign. So rev-vdW-DF2 missed our pass mark (0.5 eV and 15%). For 3 that burn two precursors' ligands, the mean absolute error was 5.53 eV (8.9% of the mean size) in rev-vdW-DF2, 4.46 (7.1%) in r²SCAN+rVV10, 5.67 (9.1%) in optB88-vdW and 4.88 (7.8%) in RPBE. So rev-vdW-DF2 missed our pass mark (the same).", "Against 15 barriers of small molecules on Ru, Rh, Ir and NiAl, derived from measurements (three are those of functionals that match molecular beams, one of them RPBE), the mean absolute error was 0.41 eV (46% of the mean size) in rev-vdW-DF2, 0.50 (55%) in r²SCAN+rVV10, 0.35 (39%) in optB88-vdW and 0.16 (18%) in RPBE. On average rev-vdW-DF2 put the 7 from the gas 0.56 eV (77%) too low, the 5 splittings on the surface 0.29 eV (31%) too low and the 3 recombinations 0.28 eV (22%) too high. In rev-vdW-DF2, 29 differences between them of over 0.2 eV (0.87 on average) were 58% off, and 86% had the right sign. So rev-vdW-DF2 missed our pass mark (0.2 eV and 25%, with differences under 50% off and 85% right in sign). RPBE met it. Trends between faces are barely tested. No measured case had a halogen, a precursor or a large ligand, or was on Mo or a silicide.", "Against 9 binding energies of H, O and small molecules on Ru, Rh and Ir, derived from measurements, the mean absolute error was 0.33 eV (29% of the mean size) in rev-vdW-DF2, 0.49 (43%) in r²SCAN+rVV10, 0.33 (29%) in optB88-vdW and 0.29 (25%) in RPBE. In rev-vdW-DF2, all of them were too strong. RPBE's error is mostly that of NH₃ and two alkanes, which it binds too weakly or not at all. In rev-vdW-DF2, 7 differences between them of over 0.2 eV (0.61 on average) were 25% off, and 100% had the right sign. So rev-vdW-DF2 missed our pass mark (0.2 eV and 25%, with differences under 50% off and 85% right in sign). Trends between faces are barely tested. No measured case had a halogen, a precursor or a large ligand, or was on Mo or a compound."], "this_network": {"fragments": 71, "steps": {"with a saddle": 105, "with no saddle on their lowest proposed path": 2, "with an estimated top": 1}, "layers": 17}, "how_steps_are_given": "Each functional's list is the reaction energy and the barrier (electronic, in eV), and log10 of the rate constant per second at 200, 300 and 400 °C. All are for the bare face, and count from reactants that lie apart, so crowding changes them. A rate is the constant times each reactant's coverage, and a landing's is for one site at its dose's pressure. The bonds and the prefactor are rev-vdW-DF2's, and the prefactor goes with the electronic barrier at 300 °C. The lists of fastest steps rank only scissions, chosen transfers and desorption, and not additions or most other reverse steps, which may be faster.", "cycle": {"simulation": "rev-vdW-DF2's at 400 °C", "outcome": "self-limited growth", "its last cycle's balance for each Ru atom, to two figures, without traces but with side reactions, which an endless supply of gas can make huge": "Ru(CH2CHCHCH2)(CO)3(g) + 39 N2H4(g) → Ru(s) + 3.4 NHNH(g) + 4 HCN(g) + 3 CO(g) + 75 H2(g) + 33 N2(g)", "route": "One closed route along that cycle's net flows, for one unit of Ru. Others run beside it, so its net reaction needn't be the balance.", "net": {"reaction": "Ru(CH2CHCHCH2)(CO)3(g) + 2 N2H4(g) → Ru(s) + 4 HCN(g) + 3 CO(g) + 5 H2(g)", "electronic energy, and free energy at 200, 300 and 400 °C with each gas at 1 bar, in eV": {"rev-vdW-DF2": [7.05, -0.42, -1.67, -2.92], "r²SCAN+rVV10": [7.92, 0.45, -0.8, -2.05], "optB88-vdW": [6.6, -0.87, -2.12, -3.38], "RPBE": [6.15, -1.32, -2.57, -3.83]}, "agreement": "The functionals agree on the sign at 300 °C, where they differ by up to 1.77 eV, or 99% of its mean size.", "by_other_methods": {"about": "Enthalpy at 298 K, partly from measurement. The gases and the solid's free atoms are in each method, in Gaussians, with rev-vdW-DF2's vibrations. The atoms condense by their elements' measured enthalpies of sublimation (CRC Handbook, 2000), and a compound forms from its elements in rev-vdW-DF2. It has no spin–orbit coupling, whose lowering of a heavy atom would put deposition further downhill. No rate or simulation uses it. Against the tabulated enthalpies of 12 reductions of gaseous halides and oxides by H₂, the mean absolute error was 0.46 eV (20% of the mean size) in ωB97M-V, 0.55 (23%) in ωB97M(2) and 0.35 (15%) in CCSD(T). So ωB97M-V missed our pass mark (0.5 eV and 15%). On the 26 reactions by which the slabs' methods were checked, the mean absolute error was 0.72 eV (21% of the mean size) in ωB97M-V, 0.85 (25%) in ωB97M(2) and 0.32 (9.4%) in CCSD(T). On the 3 that burn ligands, the mean absolute error was 1.68 eV (2.7% of the mean size) in ωB97M-V, 1.68 (2.7%) in ωB97M(2) and 0.32 (2.1%) in CCSD(T) (on the 1 that gave a value). No scored case had Rh or Ir.", "enthalpy_at_25_°C_eV": {"CCSD(T)": 4.05, "ωB97M-V": 4.19, "ωB97M(2)": 4.69}}}, "doses": [{"dose": "Ru(CH2CHCHCH2)(CO)3", "sum": "Ru(CH2CHCHCH2)(CO)3(g) → Ru(s) + 4/3 CCHC* + 3 CO(g) + 7/3 H2(g)", "steps": [{"step": "Ru(CH2CHCHCH2)(CO)3(g) → Ru(CH2CHCHCH2)(CO)3*", "rev-vdW-DF2": [-4.23, 0.0, 3.7, 3.7, 3.6], "r²SCAN+rVV10": [-4.88, 0.0, 3.7, 3.7, 3.6], "optB88-vdW": [-4.0, 0.0, 3.7, 3.7, 3.6], "RPBE": [-1.61, 0.0, 3.7, 3.7, 3.6]}, {"step": "Ru(CH2CHCHCH2)(CO)3* → Ru(CH2CHCHCH)(CO)3* + H*", "rev-vdW-DF2": [-0.32, 0.29, 11.2, 11.6, 11.8], "r²SCAN+rVV10": [-0.36, 0.3, 11.1, 11.5, 11.8], "optB88-vdW": [-0.26, 0.34, 10.7, 11.1, 11.4], "RPBE": [-0.28, 0.33, 10.8, 11.3, 11.6], "bonds_at_the_saddle": "C–H 1.58 Å", "log10_prefactor": 14.1}, {"step": "Ru(CH2CHCHCH)(CO)3* → Ru(CO)3* + CH2CHCHCH*", "rev-vdW-DF2": [-0.12, 0.56, 7.6, 8.8, 9.6], "r²SCAN+rVV10": [-0.13, 0.67, 6.5, 7.8, 8.7], "optB88-vdW": [-0.06, 0.49, 8.3, 9.4, 10.1], "RPBE": [-0.17, 0.18, 11.7, 12.1, 12.4], "bonds_at_the_saddle": "Ru–C 2.83 Å", "log10_prefactor": 13.7}, {"step": "Ru(CO)3* → Ru(CO)2* + CO*", "note": "Its top isn't a converged saddle, but is held where a learned potential's was.", "rev-vdW-DF2": [-0.11, 0.21, 11.0, 11.3, 11.6], "r²SCAN+rVV10": [-0.18, 0.24, 10.7, 11.1, 11.4], "optB88-vdW": [-0.08, 0.23, 10.8, 11.2, 11.5], "RPBE": [-0.05, 0.26, 10.4, 10.9, 11.2], "log10_prefactor": 13.2}, {"step": "CH2CHCHCH* → CHCHCHCH* + H*", "rev-vdW-DF2": [-0.45, 0.32, 10.6, 10.9, 11.2], "r²SCAN+rVV10": [-0.52, 0.28, 11.0, 11.2, 11.4], "optB88-vdW": [-0.28, 0.48, 8.9, 9.5, 10.0], "RPBE": [-0.29, 0.47, 9.0, 9.6, 10.0], "bonds_at_the_saddle": "C–H 1.46 Å", "log10_prefactor": 13.7}, {"step": "Ru(CO)2* → Ru(CO)* + CO*", "rev-vdW-DF2": [0.18, 0.41, 9.1, 9.9, 10.5], "r²SCAN+rVV10": [0.25, 0.51, 8.0, 9.0, 9.7], "optB88-vdW": [0.07, 0.33, 10.0, 10.6, 11.1], "RPBE": [-0.23, 0.13, 12.1, 12.4, 12.6], "bonds_at_the_saddle": "Ru–O 3.27 Å", "log10_prefactor": 13.5}, {"step": "CHCHCHCH* → CHCHCHC* + H*", "rev-vdW-DF2": [-0.36, 0.24, 11.6, 11.9, 12.1], "r²SCAN+rVV10": [-0.41, 0.23, 11.7, 12.0, 12.2], "optB88-vdW": [-0.34, 0.26, 11.3, 11.7, 11.9], "RPBE": [-0.34, 0.25, 11.4, 11.8, 12.0], "bonds_at_the_saddle": "C–H 1.58 Å", "log10_prefactor": 14.0}, {"step": "CHCHCHC* → CHCHC* + CH*", "rev-vdW-DF2": [-0.01, 0.83, 4.5, 6.0, 7.0], "r²SCAN+rVV10": [-0.1, 0.87, 4.0, 5.6, 6.7], "optB88-vdW": [-0.03, 0.85, 4.3, 5.8, 6.9], "RPBE": [0.0, 0.84, 4.3, 5.9, 7.0], "bonds_at_the_saddle": "C–C 1.91 Å", "log10_prefactor": 13.3}, {"step": "CHCHC* → CCHC* + H*", "rev-vdW-DF2": [0.09, 0.65, 7.6, 8.6, 9.3], "r²SCAN+rVV10": [0.06, 0.66, 7.5, 8.5, 9.2], "optB88-vdW": [0.17, 0.73, 6.7, 7.9, 8.7], "RPBE": [0.14, 0.7, 7.0, 8.1, 8.9], "bonds_at_the_saddle": "C–H 1.67 Å", "log10_prefactor": 14.3}, {"step": "Ru(CO)* → Ru* + CO*", "rev-vdW-DF2": [-0.19, 0.27, 10.0, 10.5, 10.9], "r²SCAN+rVV10": [-0.21, 0.27, 9.9, 10.5, 10.8], "optB88-vdW": [-0.22, 0.26, 10.1, 10.5, 10.9], "RPBE": [-0.22, 0.31, 9.6, 10.2, 10.6], "bonds_at_the_saddle": "Ru–C 2.84 Å", "log10_prefactor": 12.9}, {"step": "CO* → CO(g)", "times": "3", "rev-vdW-DF2": [2.03, 2.03, -5.3, -1.7, 0.8], "r²SCAN+rVV10": [2.22, 2.22, -7.3, -3.4, -0.6], "optB88-vdW": [1.99, 1.99, -4.8, -1.3, 1.1], "RPBE": [1.65, 1.65, -1.2, 1.7, 3.7], "log10_prefactor": 16.2}, {"step": "CH* → C* + H*", "times": "1/3", "rev-vdW-DF2": [0.05, 0.84, 5.2, 6.6, 7.6], "r²SCAN+rVV10": [-0.04, 0.82, 5.4, 6.8, 7.8], "optB88-vdW": [0.11, 0.9, 4.6, 6.1, 7.2], "RPBE": [0.12, 0.9, 4.7, 6.2, 7.2], "bonds_at_the_saddle": "C–H 1.62 Å", "log10_prefactor": 14.1}, {"step": "2 CH* → C2H2*", "times": "1/3", "rev-vdW-DF2": [0.42, 1.22, -0.2, 2.1, 3.7], "r²SCAN+rVV10": [0.53, 1.34, -1.6, 1.0, 2.7], "optB88-vdW": [0.45, 1.23, -0.4, 2.0, 3.6], "RPBE": [0.38, 1.17, 0.3, 2.5, 4.1], "bonds_at_the_saddle": "C–C 2.09 Å", "log10_prefactor": 12.8}, {"step": "C2H2* → CHC* + H*", "times": "1/3", "rev-vdW-DF2": [-0.07, 0.68, 7.3, 8.3, 9.1], "r²SCAN+rVV10": [-0.15, 0.65, 7.6, 8.6, 9.4], "optB88-vdW": [-0.02, 0.73, 6.7, 7.9, 8.8], "RPBE": [-0.01, 0.74, 6.6, 7.8, 8.7], "bonds_at_the_saddle": "C–H 1.59 Å", "log10_prefactor": 14.3}, {"step": "CHC* + C* → CCHC*", "times": "1/3", "rev-vdW-DF2": [0.33, 1.23, 0.0, 2.3, 3.9], "r²SCAN+rVV10": [0.47, 1.34, -1.1, 1.4, 3.1], "optB88-vdW": [0.3, 1.25, -0.1, 2.2, 3.8], "RPBE": [0.27, 1.23, 0.1, 2.3, 3.9], "bonds_at_the_saddle": "C–C 1.90 Å", "log10_prefactor": 13.1}, {"step": "2 H* → H2*, with no saddle by assumption", "times": "7/3", "note": "Many starts of H2* fell apart as they relaxed on the learned potential PET-MAD, so the simulation lets it split and rejoin with no saddle, beside any path that has one. DFT didn't test that.", "reaction_energy_eV": {"rev-vdW-DF2": 0.71, "r²SCAN+rVV10": 0.77, "optB88-vdW": 0.67, "RPBE": 0.66}}, {"step": "H2* → H2(g)", "times": "7/3", "rev-vdW-DF2": [0.52, 0.52, 9.1, 9.9, 10.5], "r²SCAN+rVV10": [0.69, 0.69, 7.3, 8.5, 9.3], "optB88-vdW": [0.44, 0.44, 9.9, 10.6, 11.1], "RPBE": [0.28, 0.28, 11.6, 12.0, 12.3], "log10_prefactor": 14.5}, {"step": "Ru* → Ru(s)", "reaction_energy_eV": {"rev-vdW-DF2": -1.34, "r²SCAN+rVV10": -1.37, "optB88-vdW": -1.26, "RPBE": -1.24}}]}, {"dose": "N2H4", "sum": "2 N2H4(g) + 4/3 CCHC* → 4 HCN(g) + 8/3 H2(g)", "steps": [{"step": "N2H4(g) → N2H4*", "times": "2", "rev-vdW-DF2": [-1.74, 0.0, 5.2, 5.1, 5.1], "r²SCAN+rVV10": [-1.91, 0.0, 5.2, 5.1, 5.1], "optB88-vdW": [-1.68, 0.0, 5.2, 5.1, 5.1], "RPBE": [-0.78, 0.0, 5.2, 5.1, 5.1]}, {"step": "CCHC* → CHC* + C*", "times": "4/3", "rev-vdW-DF2": [-0.33, 0.91, 4.3, 5.9, 7.1], "r²SCAN+rVV10": [-0.47, 0.86, 4.7, 6.3, 7.4], "optB88-vdW": [-0.3, 0.95, 3.9, 5.6, 6.8], "RPBE": [-0.27, 0.96, 3.7, 5.5, 6.7], "bonds_at_the_saddle": "C–C 1.90 Å", "log10_prefactor": 13.9}, {"step": "N2H4* → 2 NH2*", "times": "2", "rev-vdW-DF2": [-1.65, 0.31, 10.5, 11.0, 11.3], "r²SCAN+rVV10": [-1.76, 0.4, 9.5, 10.2, 10.6], "optB88-vdW": [-1.67, 0.26, 11.0, 11.4, 11.7], "RPBE": [-1.59, 0.29, 10.7, 11.1, 11.4], "bonds_at_the_saddle": "N–N 1.89 Å", "log10_prefactor": 13.7}, {"step": "CHC* → CH* + C*", "times": "4/3", "rev-vdW-DF2": [-0.3, 1.04, 2.1, 3.9, 5.3], "r²SCAN+rVV10": [-0.41, 1.07, 1.8, 3.7, 5.1], "optB88-vdW": [-0.32, 1.03, 2.2, 4.0, 5.4], "RPBE": [-0.26, 1.05, 2.0, 3.9, 5.2], "bonds_at_the_saddle": "C–C 2.12 Å", "log10_prefactor": 13.1}, {"step": "NH2* → NH* + H*", "times": "4", "rev-vdW-DF2": [-0.68, 0.69, 7.2, 8.2, 9.0], "r²SCAN+rVV10": [-0.77, 0.69, 7.2, 8.2, 9.0], "optB88-vdW": [-0.62, 0.75, 6.6, 7.7, 8.5], "RPBE": [-0.55, 0.79, 6.1, 7.3, 8.2], "bonds_at_the_saddle": "N–H 1.36 Å", "log10_prefactor": 14.3}, {"step": "CH* → C* + H*", "times": "4/3", "values": "as above"}, {"step": "NH* → H* + N*", "times": "4", "rev-vdW-DF2": [-0.18, 1.07, 3.3, 5.1, 6.3], "r²SCAN+rVV10": [-0.25, 1.1, 3.0, 4.8, 6.1], "optB88-vdW": [-0.13, 1.12, 2.9, 4.7, 6.0], "RPBE": [-0.15, 1.09, 3.2, 5.0, 6.2], "bonds_at_the_saddle": "N–H 1.44 Å", "log10_prefactor": 14.5}, {"step": "C* + N* → CN*", "times": "4", "rev-vdW-DF2": [0.95, 2.32, -10.8, -6.6, -3.6], "r²SCAN+rVV10": [1.06, 2.52, -13.0, -8.4, -5.1], "optB88-vdW": [0.9, 2.32, -10.9, -6.6, -3.6], "RPBE": [0.79, 2.24, -10.0, -5.8, -2.9], "bonds_at_the_saddle": "C–N 1.90 Å", "log10_prefactor": 13.8}, {"step": "CN* + H* → HCN*", "times": "4", "rev-vdW-DF2": [0.1, 0.85, 4.3, 5.9, 7.0], "r²SCAN+rVV10": [0.2, 0.9, 3.7, 5.4, 6.6], "optB88-vdW": [0.11, 0.86, 4.2, 5.8, 6.9], "RPBE": [0.16, 0.84, 4.4, 6.0, 7.1], "bonds_at_the_saddle": "C–H 1.47 Å", "log10_prefactor": 13.4}, {"step": "HCN* → HCN(g)", "times": "4", "rev-vdW-DF2": [2.05, 2.05, -4.6, -0.9, 1.7], "r²SCAN+rVV10": [2.3, 2.3, -7.3, -3.1, -0.2], "optB88-vdW": [1.86, 1.86, -2.7, 0.7, 3.1], "RPBE": [1.21, 1.21, 4.3, 6.4, 8.0], "log10_prefactor": 17.1}, {"step": "2 H* → H2*, with no saddle by assumption", "times": "8/3", "values": "as above"}, {"step": "H2* → H2(g)", "times": "8/3", "values": "as above"}]}]}, "competing_reactions": {"fastest_steps_of_each_reactant_and_ligand": {"Ru(CH2CHCHCH2)(CO)3*": [{"step": "Ru(CH2CHCHCH2)(CO)3* → Ru(CH2CHCHCH)(CO)3* + H*", "values": "as above"}, {"step": "Ru(CH2CHCHCH2)(CO)3* → Ru(CO)3* + CH2CHCHCH2*", "rev-vdW-DF2": [-0.12, 0.32, 9.9, 10.5, 10.9], "r²SCAN+rVV10": [-0.14, 0.38, 9.2, 10.0, 10.5], "optB88-vdW": [-0.05, 0.28, 10.3, 10.8, 11.2], "RPBE": [-0.18, 0.3, 10.1, 10.6, 11.0], "bonds_at_the_saddle": "Ru–C 2.33 Å", "log10_prefactor": 13.3}, {"step": "Ru(CH2CHCHCH2)(CO)3* → Ru(CH2CHCHCH2)(CO)2* + CO*", "rev-vdW-DF2": [0.14, 0.7, 6.7, 8.0, 8.9], "r²SCAN+rVV10": [0.19, 0.76, 6.1, 7.5, 8.5], "optB88-vdW": [0.03, 0.7, 6.7, 8.0, 8.9], "RPBE": [-0.37, 0.67, 7.0, 8.2, 9.1], "bonds_at_the_saddle": "Ru–C 2.83 Å", "log10_prefactor": 14.2}, {"step": "Ru(CH2CHCHCH2)(CO)3* → Ru(CH2CHCHCH2)(CO)3(g)", "rev-vdW-DF2": [4.23, 4.23, -26.1, -18.2, -12.6], "r²SCAN+rVV10": [4.88, 4.88, -33.1, -23.9, -17.5], "optB88-vdW": [4.0, 4.0, -23.8, -16.2, -10.9], "RPBE": [1.61, 1.61, 1.8, 4.8, 7.0], "log10_prefactor": 19.0}], "N2H4*": [{"step": "N2H4* → 2 NH2*", "values": "as above"}, {"step": "N2H4* → NH2NH* + H*", "rev-vdW-DF2": [-0.74, 0.86, 6.3, 7.6, 8.4], "r²SCAN+rVV10": [-0.81, 0.93, 5.6, 7.0, 7.9], "optB88-vdW": [-0.68, 0.9, 5.9, 7.2, 8.2], "RPBE": [-0.61, 0.92, 5.7, 7.1, 8.0], "bonds_at_the_saddle": "N–H 1.53 Å", "log10_prefactor": 15.1}, {"step": "N2H4* → N2H4(g)", "rev-vdW-DF2": [1.74, 1.74, -0.6, 2.4, 4.5], "r²SCAN+rVV10": [1.91, 1.91, -2.5, 0.9, 3.2], "optB88-vdW": [1.68, 1.68, 0.0, 2.9, 5.0], "RPBE": [0.78, 0.78, 9.5, 10.8, 11.7], "log10_prefactor": 17.7}], "CH2CHCHCH2*": [{"step": "CH2CHCHCH2* → CH2CHCHCH* + H*", "rev-vdW-DF2": [-0.31, 0.34, 10.3, 10.8, 11.1], "r²SCAN+rVV10": [-0.34, 0.34, 10.3, 10.7, 11.1], "optB88-vdW": [-0.27, 0.37, 9.9, 10.5, 10.9], "RPBE": [-0.28, 0.36, 10.0, 10.6, 11.0], "bonds_at_the_saddle": "C–H 1.56 Å", "log10_prefactor": 13.7}, {"step": "CH2CHCHCH2* → CH2CHCHCH2(g)", "rev-vdW-DF2": [2.5, 2.5, -8.7, -4.0, -0.8], "r²SCAN+rVV10": [2.91, 2.91, -13.0, -7.6, -3.8], "optB88-vdW": [2.27, 2.27, -6.2, -2.0, 1.0], "RPBE": [1.01, 1.01, 7.2, 9.1, 10.4], "log10_prefactor": 18.0}], "CO*": [{"step": "CO* → CO(g)", "values": "as above"}, {"step": "CO* → C* + O*", "rev-vdW-DF2": [-0.25, 2.03, -8.7, -5.1, -2.5], "r²SCAN+rVV10": [-0.44, 2.07, -9.1, -5.4, -2.8], "optB88-vdW": [-0.18, 2.13, -9.8, -5.9, -3.2], "RPBE": [0.21, 2.42, -12.9, -8.5, -5.4], "bonds_at_the_saddle": "C–O 1.77 Å", "log10_prefactor": 12.8}]}, "the_precursor_alone": {"about": "One dose and purge of the precursor on the clean face at 400 °C, in rev-vdW-DF2's simulation.", "gases_given_off_less_taken_up_per_nm2": {"CO(g)": 12, "H2(g)": 9.3, "Ru(CH2CHCHCH2)(CO)3(g)": -4.0, "CH2CHCHCH2(g)": 0.0082}, "left_on_each_nm2": {"CCHC*": 5.3}, "one_of_its_routes": "Ru(CH2CHCHCH2)(CO)3(g) → Ru(s) + 4/3 CCHC* + 3 CO(g) + 7/3 H2(g)", "steps": [{"step": "Ru(CH2CHCHCH2)(CO)3(g) → Ru(CH2CHCHCH2)(CO)3*", "values": "as above"}, {"step": "Ru(CH2CHCHCH2)(CO)3* → Ru(CH2CHCHCH)(CO)3* + H*", "values": "as above"}, {"step": "Ru(CH2CHCHCH)(CO)3* → Ru(CO)3* + CH2CHCHCH*", "values": "as above"}, {"step": "Ru(CO)3* → Ru(CO)2* + CO*", "values": "as above"}, {"step": "CH2CHCHCH* → CHCHCHCH* + H*", "values": "as above"}, {"step": "Ru(CO)2* → Ru(CO)* + CO*", "values": "as above"}, {"step": "CHCHCHCH* → CHCHCHC* + H*", "values": "as above"}, {"step": "CHCHCHC* → CHCHC* + CH*", "values": "as above"}, {"step": "CHCHC* → CCHC* + H*", "values": "as above"}, {"step": "Ru(CO)* → Ru* + CO*", "values": "as above"}, {"step": "CO* → CO(g)", "times": "3", "values": "as above"}, {"step": "CH* → C* + H*", "times": "1/3", "values": "as above"}, {"step": "2 CH* → C2H2*", "times": "1/3", "values": "as above"}, {"step": "C2H2* → CHC* + H*", "times": "1/3", "values": "as above"}, {"step": "CHC* + C* → CCHC*", "times": "1/3", "values": "as above"}, {"step": "2 H* → H2*, with no saddle by assumption", "times": "7/3", "values": "as above"}, {"step": "H2* → H2(g)", "times": "7/3", "values": "as above"}, {"step": "Ru* → Ru(s)", "values": "as above"}]}, "by_thermodynamics": {"about": "Each reactant's most favourable overall reaction by itself or with the film, whatever its rate, among the calculated solids and this network's gases, by rev-vdW-DF2's free energy at 300 °C.", "Ru(CH2CHCHCH2)(CO)3": {"reaction": "Ru(CH2CHCHCH2)(CO)3(g) → Ru(s) + 4 C(s) + 3/2 CO2(g) + 3/2 CH4(g)", "electronic energy, and free energy at 200, 300 and 400 °C with each gas at 1 bar, in eV": {"rev-vdW-DF2": [-3.34, -4.27, -4.46, -4.63], "r²SCAN+rVV10": [-3.41, -4.34, -4.52, -4.7], "optB88-vdW": [-3.26, -4.19, -4.38, -4.55], "RPBE": [-2.63, -3.57, -3.75, -3.92]}, "agreement": "The functionals agree on the sign at 300 °C, where they differ by up to 0.77 eV, or 18% of its mean size."}, "N2H4": {"reaction": "N2H4(g) → 2 H2(g) + N2(g)", "electronic energy, and free energy at 200, 300 and 400 °C with each gas at 1 bar, in eV": {"rev-vdW-DF2": [-0.21, -1.88, -2.13, -2.38], "r²SCAN+rVV10": [-0.06, -1.73, -1.98, -2.23], "optB88-vdW": [-0.34, -2.0, -2.25, -2.51], "RPBE": [-0.4, -2.07, -2.32, -2.57]}, "agreement": "The functionals agree on the sign at 300 °C, where they differ by up to 0.34 eV, or 16% of its mean size."}}, "decomposition_in_the_gas": {"method": "Single points in Gaussian bases in our DFT code, on PBE0-D3(BJ) structures, for the single steps that a search with the learned potential OrbMol-v2 found likeliest. Saddles have transition-state theory's rates, and bonds that break without one a ceiling, from rejoining at every collision. The rates are for 10 Pa of the vapour in 100 Pa of N2, and are forward ones alone, so less is lost where the products rejoin. Surfaces, chains and routes of several steps aren't counted, and can be far faster. Against 5 measured rates of silanes' and aluminium alkyls' eliminations at high pressure, the rates were off by a mean factor of 18.1 in ωB97M-V, 19.8 in PBE0-D3(BJ) and 86.0 in r²SCAN-D4. As free-energy barriers, in ωB97M-V, 8 differences between them of over 0.2 eV (0.68 on average) were 29% off, and 100% had the right sign. So ωB97M-V missed our pass mark (tenfold, with differences under 50% off and 85% right in sign). No transition metal's rate was checked, nor the slowing at low pressure. These rates aren't in the simulation.", "Ru(CH2CHCHCH2)(CO)3": {"fastest_at_400_°C": "Ru(CH2CHCHCH2)(CO)3 → Ru(CH2CHCHCH2)(CO)2 + CO", "log10 of a ceiling on the calculated channels' forward rate per second at 200, 300 and 400 °C": {"ωB97M-V": [0.9, 3.8, 5.4], "PBE0-D3(BJ)": [-1.2, 2.2, 4.4], "r²SCAN-D4": [-1.7, 1.8, 4.2], "ωB97M(2)": [-0.8, 2.5, 4.7], "CCSD(T)": [0.4, 3.5, 5.2]}}, "N2H4": {"fastest_at_400_°C": "N2H4 → 2 NH2", "doubts": ["The total lacks N2H4 → NHNH + H2, which has no rate but may be faster."], "log10 of a ceiling on the calculated channels' forward rate per second at 200, 300 and 400 °C": {"ωB97M-V": [-16.7, -11.6, -8.0], "PBE0-D3(BJ)": [-16.1, -11.1, -7.6], "r²SCAN-D4": [-13.5, -9.0, -5.9], "ωB97M(2)": [-16.8, -11.7, -8.1], "CCSD(T)": [-15.6, -10.7, -7.3]}}}}, "simulated_growth": {"about": "Simulated every 25 °C. Growth is the metal's atoms a nm² in the last cycle, and counts from 0.15. It's unlimited, as in chemical vapour deposition, if it's over 30 or if a dose of the precursor by itself still deposits over a quarter as much after 200 to 1,900 s of it, on the shared steps, which lack any traps or routes that this cycle's add. That deposit may then still be changing, by tenfold or more. What one reactant deposits otherwise is named at about that share, and etching is a net loss of the metal. Such rates assume an endless supply of gas. Self-limited growth needn't be saturated, since the cycle may clear the residues that stop a reactant by itself. A window is where growth is self-limited, the metal's share of the deposit is within 9 at.% of the film's, the precursor doesn't go on depositing with its residues, and no foreign solid is named. One is named only if it's favoured at the end of every dose (in unlimited growth, of the precursor's), among the elements and the incomplete set of compounds, nearly all binary, that were calculated. The face also has to hold over one atom a nm² of each of its foreign elements, even if only in whole ligands, so a solid may be favoured within a window too. Of several, the one that gains most for each of its atoms is named, though another may be more stable. Where the cycles swing, and no solid passes that test in all of them, one that passes it in over half of them is named. All four functionals put every checked deposition from a halide, a carbonyl or RuO4 too far uphill, by about half of its enthalpy's mean size, so a lack of growth, or etching, may be false even where they agree.", "doubt": "As the precursor lands, a ligand already lets go of much of its hold on the metal, so its binding includes that, and its first barriers aren't those of the whole molecule. Whether a search finds such a form is partly chance, and can make similar precursors' binding differ by over 2 eV. The precursor's carbon has no sink in the model's main runs, so any that stays shuts the face, and limits the growth by assumption. A lack of deposition by the precursor alone, or a window's upper end, is therefore no sign that it's stable. In the other limit, if its carbon can also become graphite with no barrier, which may be too easy, the precursor alone first goes on depositing at 250 °C in rev-vdW-DF2. Only bare C atoms and chains become graphite, so any other fragments can jam the face, and delay that by over 100 K. At 350 °C in rev-vdW-DF2 the cycles don't settle, but swing, and their mean is given. Such swings need the model's uniform layer, and may not be real. Whether rev-vdW-DF2 has a window rests on which adsorbates are assumed to crowd each other.", "rev-vdW-DF2": {"outcomes": {"50 to 325 °C": "no growth of Ru, with solid C favoured", "350 °C": "self-limited growth, with solid C favoured", "375 to 650 °C": "self-limited growth"}, "°C": [100, 150, 200, 250, 300, 350, 400], "Ru in a cycle": [0, 0, 0, 0, 0, 0.4, 4.0], "Ru from the precursor alone, with no sink for its carbon": [0, 0, 0, 0, 0, 0, 0], "Ru from the precursor alone, if its residues can form solids, and its carbon graphite, with no barrier": [0.025, 0, 0, 5.3, 5.7, 14, 120], "where_the_layer_swings_from_cycle_to_cycle_so_that_the_last_ones'_mean_is_given": "350 °C", "C left in broken ligands by its first dose": [8.1, 15, 16, 16, 16, 16, 16], "at_325_°C_where_the_cycles_give_no_growth": {"left_on_each_nm2": {"N*": 7.8, "CCHC*": 5.3}, "most_limiting_step": "C* + N* → CN*, in the dose and purge of N2H4. Its barrier on the bare face is 2.32 eV. Made ten times faster both ways, it raises the growth a few cycles later from 0.0022 to 4, the most of 36 tried that pile up no residue. Over the last 20 of 200 more cycles the mean growth is 4 with that haste, and 0.0022 without."}}, "r²SCAN+rVV10": {"outcomes": {"50 to 375 °C": "no growth of Ru, with solid C favoured", "400 to 650 °C": "self-limited growth"}, "°C": [100, 150, 200, 250, 300, 350, 400], "Ru in a cycle": [0, 0, 0, 0, 0, 0, 4.0], "Ru from the precursor alone, with no sink for its carbon": [0.024, 0, 0, 0, 0, 0, 0], "Ru from the precursor alone, if its residues can form solids, and its carbon graphite, with no barrier": [0.024, 0, 0, 5.3, 5.4, 7.7, 42], "C left in broken ligands by its first dose": [7.7, 11, 16, 16, 16, 16, 16], "at_375_°C_where_the_cycles_give_no_growth": {"left_on_each_nm2": {"N*": 7.8, "CCHC*": 5.3}, "most_limiting_step": "C* + N* → CN*, in the dose and purge of N2H4. Its barrier on the bare face is 2.52 eV. Made ten times faster both ways, it raises the growth a few cycles later from 0.0043 to 4, the most of 36 tried that pile up no residue. Over the last 20 of 200 more cycles the mean growth is 4 with that haste, and 0.0043 without."}}, "optB88-vdW": {"outcomes": {"50 to 325 °C": "no growth of Ru, with solid C favoured", "350 to 600 °C": "self-limited growth", "625 to 650 °C": "self-limited growth; the precursor by itself deposits more if its residues can form RuC (which is unstable to its elements at 300 °C, and so stands for an impure film)"}, "°C": [100, 150, 200, 250, 300, 350, 400], "Ru in a cycle": [0, 0, 0, 0, 0, 4.0, 4.0], "Ru from the precursor alone, with no sink for its carbon": [0, 0, 0, 0, 0, 0, 0], "Ru from the precursor alone, if its residues can form solids, and its carbon graphite, with no barrier": [0, 0.007, 0, 5.1, 5.5, 10, 80], "C left in broken ligands by its first dose": [8.6, 15, 15, 16, 16, 16, 16], "at_325_°C_where_the_cycles_give_no_growth": {"left_on_each_nm2": {"N*": 7.8, "CCHC*": 5.3}, "most_limiting_step": "C* + N* → CN*, in the dose and purge of N2H4. Its barrier on the bare face is 2.32 eV. Made ten times faster both ways, it raises the growth a few cycles later from 0.0085 to 4, the most of 34 tried that pile up no residue. Over the last 20 of 200 more cycles the mean growth is 4 with that haste, and 0.0085 without."}}, "RPBE": {"outcomes": {"50 to 325 °C": "no growth of Ru, with solid C favoured", "350 to 375 °C": "self-limited growth, with solid C favoured", "400 to 650 °C": "self-limited growth"}, "°C": [100, 150, 200, 250, 300, 350, 400], "Ru in a cycle": [0, 0, 0, 0, 0.015, 0.57, 4.8], "Ru from the precursor alone, with no sink for its carbon": [0, 0, 0.007, 0, 0, 0, 0], "Ru from the precursor alone, if its residues can form solids, and its carbon graphite, with no barrier": [0, 0, 1.3, 5.3, 68, 990, 8400], "where_the_layer_swings_from_cycle_to_cycle_so_that_the_last_ones'_mean_is_given": "350 °C", "C left in broken ligands by its first dose": [12, 12, 12, 13, 16, 16, 15], "at_325_°C_where_the_cycles_give_no_growth": {"left_on_each_nm2": {"N*": 6.2, "CCHC*": 5.1, "C*": 0.1, "CN*": 0.075}, "most_limiting_step": "C* + N* → CN*, in the dose and purge of N2H4. Its barrier on the bare face is 2.24 eV. Made ten times faster both ways, it raises the growth a few cycles later from 0.1 to 0.95, the most of 21 tried that pile up no residue. Over the last 20 of 200 more cycles the mean growth is 0.95 with that haste, and 0.1 without."}}, "rev-vdW-DF2, if every adsorbate crowds every other": {"50 to 375 °C": "no growth of Ru, with solid C favoured", "400 to 475 °C": "self-limited growth, with solid C favoured", "500 to 650 °C": "self-limited growth"}}, "one_simulated_cycle": {"about": "Cycle 3 of rev-vdW-DF2's simulation at 400 °C, on each nm². Only the largest amounts are given.", "doses": [{"dose": "Ru(CH2CHCHCH2)(CO)3", "gases_given_off_less_taken_up": {"CO(g)": 12, "H2(g)": 7.5, "Ru(CH2CHCHCH2)(CO)3(g)": -4.0, "HCN(g)": 3.6, "N2(g)": 0.15, "CH2CHCHCH2(g)": 0.0084}, "left_after_its_purge": {"N*": 6.5, "CCHC*": 5.2, "C2*": 0.06}}, {"dose": "N2H4", "gases_given_off_less_taken_up": {"H2(g)": 290, "N2H4(g)": -150, "N2(g)": 130, "NHNH(g)": 14, "HCN(g)": 12}, "left_after_its_purge": {"N*": 6.9, "CN*": 3.5}}]}, "simulated_window_up_to_400_°C": {"rev-vdW-DF2": "375 to 400 °C", "r²SCAN+rVV10": "400 °C", "optB88-vdW": "350 to 400 °C", "RPBE": "400 °C", "agreement": "All have one, and share 400 °C.", "rev-vdW-DF2, if every adsorbate crowds every other": "none", "what the precursor's own deposition leaves of each window if its carbon can also become graphite with no barrier": {"rev-vdW-DF2": "none", "r²SCAN+rVV10": "none", "optB88-vdW": "none", "RPBE": "none"}, "caveat": "Within rev-vdW-DF2's window, a long dose of the precursor by itself favours solid C. It might go on decomposing on that solid, which the model can't show, so a real window may end far lower.", "solids_within_a_cycle": "At 400 °C rev-vdW-DF2 favours solid C after Ru(CH2CHCHCH2)(CO)3, by 1.02 eV an atom. The model keeps such atoms on top, for another dose to remove, so a real film may be less pure, or that solid.", "self-limited growth, without the window's other conditions": {"rev-vdW-DF2": "350 to 400 °C", "r²SCAN+rVV10": "400 °C", "optB88-vdW": "350 to 400 °C", "RPBE": "350 to 400 °C"}}}